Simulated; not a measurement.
{"formula": "Mg4MnTa3N8", "space_group": "R-3m", "property": "orbital make-up of the electronic states", "method": {"name": "r²SCAN, with Löwdin's projections of the states", "program": "our DFT code", "known_error": "In our tests on 61 crystals, our DFT code and VASP agreed within 0.05 eV on a centre and 1 point on a share nine times in ten, but another choice of orbitals often changes a share by 10 to 60% of itself, and typically moves a centre by 0.1 eV, or by 0.3 for an early metal's d and 0.7 for a metal's p."}, "notes": ["Our DFT code projects the states on free atoms' orbitals, made orthogonal by Löwdin's method, and our own script averages over energy, so counts and shares are approximate.", "A shell's centre is the mean energy of the middle 80% of its filled states, over all its element's atoms, and its marks are the means around their 10% and 90% points. Its count includes its share of the bonds, so a formally empty shell has one too.", "What a shell has below the lowest energy that is counted, as in the 2s bands of N, O and F, is left out, so its count can be short.", "Energies are from the Fermi level, and states are counted down to −12 eV. A shell may have gaps between its marks, so its centre is a mean and needn't be a level. Weight in a distant band can pull a mark far out, and the centre too.", "Densities of states are of both spins, and are converged to about 5%, except beside narrow peaks and in dips. Those at the Fermi level are averaged over about 0.1 eV, so beside a steep edge they take in its tail.", "The rest of the states lies in shells that aren't named, such as most elements' outer s, or in no orbital, as between the atoms. Most metals' empty p shells aren't projected on, so their neighbours' counts and shares take in part of that weight.", "These states are calculated without spin–orbit coupling, which would split Ta 5d.", "The remaining notes are on the crystal's structure and ground state.", "r²SCAN can give a metal moments that are too large, or that the real one lacks, and can choose the wrong order."], "caution": "The crystal's structure or ground state is in some doubt; see the notes after the results.", "structure": {"cell": {"a": 6.154, "c": 15.214}, "sites": [["Mg", "3a", 0, 0, 0], ["Mg", "9e", 0.5, 0, 0], ["Mn", "3b", 0, 0, 0.5], ["Ta", "9d", 0.5, 0, 0.5], ["N", "6c", 0, 0, 0.2464], ["N", "18h", 0.1613, 0.8387, 0.0877]], "relaxed_in": "r²SCAN", "starting_structure": "a calculated one from the Alexandria database"}, "values": {"filled_shells": {"Mn 3d": {"electrons_per_atom": 5.3, "centre_eV": -3.26, "lower_mark_eV": -5.8, "upper_mark_eV": -0.5}, "Ta 5d": {"electrons_per_atom": 2.9, "centre_eV": -5.42, "lower_mark_eV": -7.5, "upper_mark_eV": -1.4}, "N 2p": {"electrons_per_atom": 4.5, "centre_eV": -4.76, "lower_mark_eV": -7.1, "upper_mark_eV": -2.6}}, "states_at_the_fermi_level_per_eV_per_atom": 0.3, "mean_states_per_eV_per_atom_in_ranges_from_the_fermi_level": {"−1.5 to 0 eV": 0.12, "−0.3 to 0 eV": 0.29, "0 to 0.3 eV": 0.27, "0 to 1.5 eV": 0.26}, "shares_at_the_fermi_level_percent": {"Ta 5d": 43, "N 2p": 32, "Mn 3d": 18, "the rest": 7}, "states_at_the_fermi_level_per_eV_per_atom_of_its_element": {"Mn 3d": 0.88, "Ta 5d": 0.69, "N 2p": 0.19}}, "ground_state": {"method": "r²SCAN", "program": "our DFT code", "energy_above_hull_meV_per_atom": 64, "magnetic_order": "ferromagnetic", "kind_of_order_is_decided_in_this_method": false}, "notes_on_the_results": {"notes": ["Within 1.5 eV of the Fermi level the density of states, per eV and atom and averaged over about 0.1 eV, is highest (0.36) at +1.20 eV. Unaveraged, it is under 0.002, as in a gap or a very light band, from about −1.77 to −1.02 eV.", "The remaining notes are on the crystal's structure and ground state.", "The magnetic order is undecided, since the lowest states are too close to rank with confidence.", "Without a U, r²SCAN may turn an insulating nitride with moments into a metal: in our tests HSE06 opened a gap of over 0.3 eV in 12 of 40 such metals."]}, "run_times": {"this_property": ["Our DFT code, r²SCAN single point with density of states (16 atoms, 7×7×7 k-mesh, 13×13×13 k-mesh for the density of states, spin-polarised): 42 s on 16 vCPUs (AMD EPYC)."]}}